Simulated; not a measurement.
{"formula": "Ba2SrBi2", "space_group": "P-3m1", "property": "relaxed structure and formation energy", "method": {"name": "r²SCAN+rVV10", "program": "our DFT code"}, "notes": ["A learned potential took the relaxation's first steps, and DFT finished it. No distortion of lower symmetry was looked for, except any that an order of spins or orbitals brings, so the crystal may be unstable against one.", "The values with spin–orbit coupling rest on a further run, with no atom moved. All the others leave it out. In our tests on six compounds, our DFT code and VASP differed by 0.01 eV per atom on average in the coupling's effect on the formation energy.", "The hull is built from a list of measured and predicted phases of these elements, in the same method. Most of those were relaxed by a learned potential and then loosely by DFT, which in a few left the potential's cell as it was.", "Without spin–orbit coupling, which lowers free atoms of Tl, Pb, Bi and Po, the cohesive energy is too high.", "The formation energy is relative to bcc Ba, fcc Sr (ferromagnetic in r²SCAN+rVV10, unlike the real metal; the moments lower that metal by about 8 meV per Sr atom) and rhombohedral Bi.", "Its two gaps alone don't show whether spin–orbit coupling has inverted the bands.", "Without spin–orbit coupling, the gap in r²SCAN+rVV10 of a compound of Pb, Bi or Po can be far wider than the real one, as it is in PbTe and Bi₂Te₃.", "With spin–orbit coupling a gap in r²SCAN+rVV10 is usually too narrow, unless the bands are inverted, so it needn't be nearer the real one than the gap without."], "caution": "Some of these results are doubtful; see the notes after them.", "values": {"formation_energy_eV_per_atom": -1.108, "energy_above_hull_meV_per_atom": 49, "cohesive_energy_eV_per_atom": 3.41, "band_gap_eV": 0.49, "gap_is_direct": false, "least_direct_gap_eV": 0.51, "density_g_per_cm3": 5.86, "volume_Å3_per_atom": 44.19, "magnetic_order": "none", "formation_energy_with_spin_orbit_eV_per_atom": -1.094, "band_gap_with_spin_orbit_eV": 0.34, "least_direct_gap_with_spin_orbit_eV": 0.36, "dimensions_of_bonding": 3, "is_polar": false, "nearest_neighbours_Å": {"Ba–Bi": 3.46, "Sr–Bi": 3.71}, "neighbours": {"Ba": "5 Bi (3 at 3.46, 1 at 3.66 and 1 at 3.78 Å), 3 Sr at 4.07 Å and 3 Ba at 4.46 Å", "Sr": "6 Bi at 3.71 Å and 6 Ba at 4.07 Å", "Bi": "5 Ba (3 at 3.46, 1 at 3.66 and 1 at 3.78 Å) and 3 Sr at 3.71 Å"}, "lowest_mixture_of_other_formulas": [{"formula": "Ba3Bi2", "space_group": "I-42d", "share_of_atoms": 0.667, "formation_energy_eV_per_atom": -1.177, "structure_is_by_analogy": true}, {"formula": "Sr3Bi2", "space_group": "R-3", "share_of_atoms": 0.333, "formation_energy_eV_per_atom": -1.116, "structure_is_by_analogy": true}], "energy_above_that_mixture_meV_per_atom": 49}, "structure": {"cell": {"a": 5.858, "c": 7.435}, "sites": [["Ba", "2d", "1/3", "2/3", 0.3042], ["Sr", "1a", 0, 0, 0], ["Bi", "2d", "1/3", "2/3", 0.796]], "relaxed_in": "r²SCAN+rVV10", "before_relaxation": {"source": "a guess, made by putting other elements into another crystal's structure, and relaxing or resizing it with learned potentials", "space_group": "P-3m1", "cell": {"a": 5.868, "c": 7.538}, "sites": [["Ba", "2d", "1/3", "2/3", 0.3025], ["Sr", "1a", 0, 0, 0], ["Bi", "2d", "1/3", "2/3", 0.7947]]}}, "notes_on_the_results": {"notes": ["With a gap as narrow as this crystal's, r²SCAN+rVV10 can put the wrong valley lowest, as it does in Ge.", "Another structure of this formula, one from Alexandria in space group Cmc2_1, lies 14 meV per atom below the crystal. That structure has a formation energy of −1.122 eV per atom and 45.6 Å³ per atom, and is listed with 10 atoms in its primitive cell. On its own mesh of k-points, that structure's gap is 1.1 eV in r²SCAN+rVV10.", "The relaxed crystal is itself among the listed phases, one built by analogy with a form of SrMg₂Bi₂.", "No moments survive from a start with parallel spins.", "The band gap is indirect, from Γ to K. The least direct gap lies at Γ."], "on_the_method": {"known_error": "On compounds with a large volume per atom in our tests, it missed measured formation enthalpies by 0.06 eV per atom and volumes by 1.7% on average. Its competing phases and elements may have used any of our builds. Put on one zero, their energies agreed within 0.13 meV per atom in nine of ten, but about one magnetic run in fifty ended in another state."}}, "run_times": {"relaxation_and_ground_state": ["The learned potential PET-MAD, first guess at the structure, which DFT may not use (5 atoms): 13 s on 4 vCPUs (AMD EPYC).", "Our DFT code, r²SCAN+rVV10 single point, 2 runs (5 atoms): 7 s (72 k-points) and 9 s (48 k-points, spin-polarised) on 4 vCPUs (AMD EPYC).", "Our DFT code, r²SCAN+rVV10 relaxation (5 atoms, 100 k-points, 5 steps): 17 s on 4 vCPUs (AMD EPYC).", "Our DFT code, r²SCAN+rVV10 relaxation (5 atoms, 240 k-points, 2 steps): 5 s on 16 vCPUs (AMD EPYC).", "Our DFT code, r²SCAN+rVV10 single point with band energies, 2 runs (5 atoms, 135 k-points): 8 s (bands at 6 k-points) and 19 s (bands at 75 k-points) on 4 vCPUs (AMD EPYC).", "Our DFT code, r²SCAN+rVV10+SOC single point with band energies (5 atoms, 72 k-points, bands at 9 k-points): 14 s on 4 vCPUs (AMD EPYC).", "Our DFT code, r²SCAN+rVV10+SOC single point with band energies (5 atoms, 72 k-points, with a search for the band edges over many further k-points): 7 s on 16 vCPUs (AMD EPYC).", "Together these used 9.0 vCPU-minutes."]}}